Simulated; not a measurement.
{"formula": "FeC6O4Cl2·3H2O", "space_group": "C2/c", "property": "magnetic ground state among collinear orders", "method": {"name": "r²SCAN+U+rVV10 (U = 2.5 eV on Fe)", "program": "dft", "known_error": "On oxides and halides with a U in our tests, it told rightly whether a magnet has a net moment or is an antiferromagnet in 158 of 184, missed measured ordered moments by 0.3 μB on average, and gave an order to 10 of 11 that really have none. Its competing phases and elements may have used one too. Put on one zero, their energies agreed within 0.13 meV per atom in nine of ten, but about one magnetic run in fifty ended in another state."}, "notes": ["The moments are spins alone, and a site's is that within a sphere whose radius is about 0.4 of its atom's shortest bond.", "In our tests on oxides, the gap in r²SCAN with a U missed measured ones by 0.5 eV on average, and was about as often too wide as too narrow."], "caution": "Some of these results are doubtful; see the notes after them.", "values": {"magnetic_order": "ferromagnetic", "kind_of_order_is_decided_in_this_method": false, "net_moment_μB_per_formula_unit": 4.0, "magnetisation_T": 0.2, "site_moments_μB": {"Fe": 3.53}, "list_of_orders": [{"order": "spins opposed in none of the Fe–Fe pairs at 4.81 Å, all at 7.42 Å and all at 7.56 Å", "energy_meV_per_magnetic_atom": 0.0}, {"order": "parallel spins", "energy_meV_per_magnetic_atom": 0}, {"order": "spins opposed in none of the Fe–Fe pairs at 4.81 Å, all at 7.42 Å and half at 7.56 Å", "energy_meV_per_magnetic_atom": 1.5}, {"order": "spins opposed in none of the Fe–Fe pairs at 4.81 Å, none at 7.42 Å and half at 7.56 Å", "energy_meV_per_magnetic_atom": 1.5}, {"order": "spins opposed in all of the Fe–Fe pairs at 4.81 Å, half at 7.42 Å and all at 7.56 Å", "energy_meV_per_magnetic_atom": 1.5}]}, "structure": {"cell": {"a": 4.81, "b": 14.031, "c": 13.687, "beta": 93.44}, "sites": [["Fe", "4e", 0, 0.1142, 0.25], ["H", "8f", 0.1235, 0.1972, 0.7911], ["H", "8f", 0.1082, 0.4823, 0.8459], ["H", "8f", 0.183, 0.0608, 0.6974], ["C", "8f", 0.0337, 0.3212, 0.4826], ["C", "8f", 0.0581, 0.2459, 0.4167], ["C", "8f", 0.2046, 0.3251, 0.5683], ["O", "4e", 0, 0.8436, 0.25], ["O", "8f", 0.1064, 0.2298, 0.1565], ["O", "8f", 0.1797, 0.3831, 0.6378], ["O", "8f", 0.2138, 0.0064, 0.1818], ["Cl", "8f", 0.2271, 0.4042, 0.0395]], "relaxed_in": "r²SCAN+U+rVV10 (U = 2.5 eV on Fe)", "starting_structure": "a measured one from the Crystallography Open Database"}, "ground_state": {"method": "r²SCAN+U+rVV10", "program": "dft", "energy_above_hull_meV_per_atom": 200}, "notes_on_the_results": {"notes": ["By their coarse meshes of k-points, the list's energies can be several meV off.", "Its volume ends 6% smaller than in the measured structure from which it began. The calculation leaves out thermal and zero-point expansion.", "The magnetic order is undecided, since the lowest states are too close to rank with confidence. One of them has opposed spins and no net moment, and the values are for another.", "This is the lowest state found from ten collinear starts. The list's distances and energies, per Fe, are from rougher runs with fewer k-points, on the structure relaxed from parallel spins. With the full k-points, and relaxed only where that promised a gain, the best other state lies within 0.1 meV per Fe of it. In the rougher runs, an opposed order at +3.1 meV per Fe has a gap in r²SCAN+U+rVV10 that is 0.07 eV wider than parallel spins'. The list leaves out further states, from +1.5 up.", "The electrons with a U may settle in several states, and this is the lowest that a search found in this cell."]}}